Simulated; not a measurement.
{"formula": "NiMnFeO4", "space_group": "Imma", "property": "band gap and magnetic moments under pressure", "method": {"name": "r²SCAN+U (U = 2.4 eV on Ni, 1.7 eV on Mn and 2.5 eV on Fe), from cells of slightly less and more volume with the shape and atoms relaxed, at 0 K", "program": "dft", "known_error": "In our tests of r²SCAN on nine mostly stiff crystals without moments, the gap's dE/d ln V was on average 1.0 eV from the measured one and its dE/dP 7 meV per GPa, though a soft crystal's error per GPa can be many times that, and those tests say nothing of a magnet's slopes."}, "notes": ["The remaining notes are on the crystal's structure and ground state.", "In our tests on oxides, the gap in r²SCAN with a U missed measured ones by 0.5 eV on average, and was about as often too wide as too narrow.", "r²SCAN+U can choose the wrong magnetic order, or give one to a crystal that really has none."], "caution": "Some of these results are doubtful; see the notes after them.", "values": {"gap_slope_with_pressure_meV_per_GPa": 2.2, "gap_slope_with_log_volume_eV": -0.41, "least_direct_gap_slope_with_log_volume_eV": -0.66, "log_moment_slope_with_log_volume": 0.26, "hydrostatic_bulk_modulus_GPa": 191}, "structure": {"cell": {"a": 5.935, "b": 6.049, "c": 8.116}, "sites": [["Ni", "4c", 0.25, 0.25, 0.25], ["Mn", "4a", 0, 0, 0], ["Fe", "4e", 0, 0.25, 0.6341], ["O", "8h", 0, 0.0137, 0.2338], ["O", "8i", 0.2381, 0.25, 0.9977]], "relaxed_in": "r²SCAN+U (U = 2.4 eV on Ni, 1.7 eV on Mn and 2.5 eV on Fe)", "starting_structure": "a calculated one from the Materials Project"}, "ground_state": {"method": "r²SCAN+U", "program": "dft", "energy_above_hull_meV_per_atom": 4, "band_gap_eV": 0.26, "magnetic_order": "ferrimagnetic"}, "notes_on_the_results": {"notes": ["With 1% less and more volume (steps of 0.01 in ln V), and the shape and atoms relaxed, in the same magnetic order, the pressure changes by +1.95 and −1.87 GPa, which is a bulk modulus of 191 GPa. Each 1% of volume changes a by 0.34%, b by 0.34% and c by 0.32%.", "The r²SCAN+U gap changes by +4 meV when squeezed and by −4 meV when stretched, so dE/d ln V is −0.41 eV and dE/dP is 2.2 meV per GPa.", "The least direct gap changes by +6 meV when squeezed and by −7 meV when stretched, so its dE/d ln V is −0.66 eV and its dE/dP is 3.4 meV per GPa.", "The integral of the spin density's size, which is 1.44 μB per atom, changes by −0.26% when squeezed and by +0.26% when stretched, so d ln m/d ln V is 0.26. The net moment doesn't change.", "A small strain leads to a lower energy, so the structure may be unstable, and these results are for it with its symmetry kept.", "A slope of under 1 eV in the volume is within the method's error, so even its sign is unsure."]}, "run_times": {"this_property": ["r²SCAN+U relaxation in a fixed cell, 6 runs (14 atoms, 288 k-points, spin-polarised): from 12 s (1 step) to 34 s (5 steps) on 16 vCPUs (AMD EPYC), summing to 2.2 min.", "r²SCAN+U single point with band energies, 3 runs (14 atoms, 288 k-points, spin-polarised): from 19 s (bands at 154 k-points) to 25 s (bands at 155 k-points) on 16 vCPUs (AMD EPYC), summing to 65 s.", "Together these used 52 vCPU-minutes."]}}